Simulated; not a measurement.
{"formula": "Sc6SbAs3S2", "space_group": "C2/m", "property": "electric field gradients and quadrupole couplings", "method": {"name": "r²SCAN", "program": "dft", "known_error": "In our tests on 74 crystals, 83 quadrupole couplings of various elements lay typically 10% from the measured ones, and within 25% four times in five, though small ones can be far off."}, "notes": ["The gradients are for atoms at rest. Vzz is the tensor's principal value of largest size. A coupling is the size of eQVzz/h, for the isotope's tabulated quadrupole moment Q (Stone, IAEA, INDC(NDS)-0833, 2021). A site's number counts its element's sites in the structure's order.", "Spin–orbit coupling is left out, which can move the gradients at and beside Sb. In our tests it moved some heavy elements' by next to nothing, and Bi's in Bi₂Se₃ by over half."], "caution": "Some of these results are doubtful; see the notes after them.", "values": {"sites": {"Sc1": {"Vzz_1e21_V_per_m2": -0.32, "asymmetry": 0.55, "isotope": "45Sc", "quadrupole_coupling_size_MHz": 1.71, "highest_NQR_line_MHz": 0.354}, "Sc2": {"Vzz_1e21_V_per_m2": -2.46, "asymmetry": 0.07, "isotope": "45Sc", "quadrupole_coupling_size_MHz": 13.1, "highest_NQR_line_MHz": 2.81}, "Sc3": {"Vzz_1e21_V_per_m2": 2.47, "asymmetry": 0.0, "isotope": "45Sc", "quadrupole_coupling_size_MHz": 13.2, "highest_NQR_line_MHz": 2.82}, "Sb": {"Vzz_1e21_V_per_m2": -1.44, "asymmetry": 0.12, "isotope": "121Sb", "quadrupole_coupling_size_MHz": 18.9, "highest_NQR_line_MHz": 5.65}, "As1": {"Vzz_1e21_V_per_m2": 2.65, "asymmetry": 0.07, "Vzz_axis": "towards a neighbouring Sc", "isotope": "75As", "quadrupole_coupling_size_MHz": 19.9, "highest_NQR_line_MHz": 9.97}, "As2": {"Vzz_1e21_V_per_m2": -1.53, "asymmetry": 0.4, "Vzz_axis": "towards a neighbouring Sc", "isotope": "75As", "quadrupole_coupling_size_MHz": 11.5, "highest_NQR_line_MHz": 5.92}, "S": {"Vzz_1e21_V_per_m2": 0.63, "asymmetry": 0.87, "isotope": "33S", "quadrupole_coupling_size_MHz": 1.05, "highest_NQR_line_MHz": 0.588}}}, "structure": {"cell": {"a": 16.829, "b": 3.863, "c": 7.754, "beta": 103.28}, "sites": [["Sc", "4i", 0.1677, 0, 0.5849], ["Sc", "4i", 0.1736, 0, 0.0867], ["Sc", "4i", 0.4979, 0, 0.7336], ["Sb", "2a", 0, 0, 0], ["As", "2c", 0, 0, 0.5], ["As", "4i", 0.3351, 0, 0.1689], ["S", "4i", 0.3304, 0, 0.662]], "relaxed_in": "r²SCAN", "starting_structure": "a calculated one from the Alexandria database"}, "ground_state": {"method": "r²SCAN", "program": "dft", "energy_above_hull_meV_per_atom": 38, "magnetic_order": "none"}, "notes_on_the_results": {"notes": ["By Löwdin's projections, As1's p orbital along the axis of Vzz holds 1.40 electrons, and the two across it 1.39 each on average; As2's p orbital along the axis of Vzz holds 1.39 electrons, and the two across it 1.39 each on average. These counts move charge from anions to cations, so they compare only between sites with like neighbours, and to about 0.03 electron. In our tests an imbalance of under 0.2 electron followed the gradient poorly.", "At Sc1, Sc2, Sc3, Sb and S, a coarser mesh of k-points may change the gradient by up to a quarter, or by 0.04 × 10²¹ V/m² where it is small.", "Where the asymmetry is near 1, Vzz's sign and axis say little."]}, "run_times": {"this_property": ["r²SCAN single point with electric field gradients, 2 runs (12 atoms): 16 s (392 k-points) and 24 s (864 k-points) on 16 vCPUs (AMD EPYC).", "r²SCAN single point (12 atoms, 392 k-points): 19 s on 16 vCPUs (AMD EPYC).", "Together these used 16 vCPU-minutes."]}}